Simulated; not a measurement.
{"formula": "Cu3N", "space_group": "Pm-3m", "property": "point defect", "of": {"defect": "Ag on Cu's site"}, "method": {"name": "r²SCAN supercell at one k-point, searched from several starting structures in PBEsol, corrected for its size, and set against HSE06's band edges", "program": "VASP 6.6.1, with our DFT code for the band edges and the permittivity, and pydefect 0.10.1 for the correction", "known_error": "This sort of defect wasn't checked systematically, but donors' levels deeper than 0.1 eV were 0.4 eV from measured ones on average, and anion vacancies' 0.6 eV; formation energies were 0.5 eV off for Schottky and Frenkel pairs, nearly all in halides, and a like calculation of neutral oxygen vacancies was 0.8 eV off."}, "notes": ["Charges from +2 to −2 were calculated, in a supercell of 64 atoms whose images lie 10.7 Å apart. There, at one mean-value k-point, away from Γ, VASP relaxed eleven defect structures with PBEsol, and then, with r²SCAN, the best at each charge that the defect held. A relaxation stops, often at its first step in the second functional, once it is predicted to gain under 4 meV more in the first or 8 meV in the second, and that gain is counted. One that runs out of steps may have up to 50 meV left. The size correction (after Kumagai and Oba) uses a static permittivity of 12.9.", "Aligned by the mean electrostatic potential, HSE06's valence-band top lies 0.70 eV below r²SCAN's, and its conduction-band bottom 0.09 eV below r²SCAN's, whose gap is 0.25 eV with the supercell's settings. Unless it is said below, a deep level stays put while those edges move, so its depth changes by that edge's shift.", "Where Ag has a partly filled d or f shell, its levels are less sure, since r²SCAN misplaces such a shell.", "An electron that might trap itself beside it wasn't sought. Only the nearest neighbours are listed, so longer bonds may be left out."], "caution": "Some of these results are doubtful; see the notes after them.", "values": {"host_band_gap_eV": 0.87, "stable_charges": [0], "transition_levels": [], "formation_energy_with_fermi_level_at_valence_band_top_eV": {"0": 0.79}, "formation_energy_with_fermi_level_in_mid_gap_eV": 0.79, "growth_for_these_energies": {"chemical_potentials_from_elements_at_0_K_eV": {"Ag": 0.0, "Cu": 0.0}, "in_equilibrium_with": ["the phases into which the crystal would decompose, in its place", "elemental Ag", "elemental Cu"]}}, "structure": {"cell": {"a": 3.788}, "sites": [["Cu", "3c", 0, 0.5, 0.5], ["N", "1b", 0.5, 0.5, 0.5]], "relaxed_in": "r²SCAN", "starting_structure": "a measured one from the Crystallography Open Database"}, "ground_state": {"method": "r²SCAN", "program": "our DFT code", "energy_above_hull_meV_per_atom": 242, "magnetic_order": "none"}, "notes_on_the_results": {"notes": ["The defect is neutral at every Fermi level, with no level in the gap.", "At a charge of 0, it has 2 N at 2.09 Å, where Cu had 2 N at 1.89 Å.", "By these energies the crystal can't form from N₂ at 1000 K and 1 bar (−1.03 eV for N), so, of the growths that its competing phases allow, the one that needs the least of that gas is taken, whether or not it is the best. These energies put the crystal 238 meV per atom above its competing phases of other formulas, so it is taken as level with them, which narrows the chemical potentials' range or fixes them.", "No growth is in equilibrium with so unstable a crystal. Its own atoms' chemical potentials are on average 0.24 eV higher than those that are used, and one element's may be several times that, which would shift the formation energies, but not the levels.", "The remaining notes are on the crystal's structure and ground state.", "Learned potentials relaxed some other structures of this formula and put them higher, and DFT didn't calculate them, so one may still be lower.", "In r²SCAN, a gap as narrow as this crystal's is often half the real one, or less."]}, "run_times": {"this_property": ["Our DFT code, r²SCAN single point (4 atoms, 256 k-points): 4 s on 4 vCPUs (AMD EPYC).", "Our DFT code, HSE06 single point with band energies (4 atoms, 256 k-points, bands at 1 k-point): 12 s on 16 vCPUs (AMD EPYC).", "Our DFT code, HSE06 single point (4 atoms, 256 k-points): 6 s on 16 vCPUs (AMD EPYC).", "Our DFT code, r²SCAN single point with band energies (4 atoms, 500 k-points, bands at 4 k-points): 5 s on 4 vCPUs (AMD EPYC).", "Our DFT code, r²SCAN DFPT Γ-point phonons, permittivity and Born charges with their ground state (4 atoms, 500 k-points, 5,324-point k-mesh for the density and further k-points of its own for the field's response): 89 s on 4 vCPUs (Intel Xeon).", "pydefect, finite-size charge corrections, 10 runs: 3 s each on 4 vCPUs (AMD EPYC), summing to 30 s.", "Its runs, timed or not, include those on the perfect crystal, and any on an element, but not those behind its hull of competing phases."]}}